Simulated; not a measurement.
{"formula": "BaMgBe2F8", "space_group": "C2/m", "property": "spin–orbit splittings at the band edges", "method": {"name": "r²SCAN with spin–orbit coupling", "program": "dft", "known_error": "In our tests on 11 semiconductors with no atom heavier than tellurium, r²SCAN's split-off energies were typically 5% under the measured ones (in Carrier and Wei, arXiv:cond-mat/0403409), while its gaps are usually too narrow, and its spin splittings have had only one test against measurement (Sakano et al., arXiv:1205.3005)."}, "notes": ["The bands, and so the gap, were made self-consistent with spin–orbit coupling, with no atom moved.", "The crystal has an inversion, which with time reversal keeps every level twofold, so no band's spins are split.", "The remaining notes are on the crystal's structure and ground state.", "The gap of a halide in r²SCAN is typically 25 to 35% too narrow, by our tests."], "caution": "The crystal's structure or ground state is in some doubt; see the notes after the results.", "values": {"r²SCAN_gap_without_the_coupling_eV": 7.84, "r²SCAN_gap_with_the_coupling_eV": 7.84, "valence_top_at": "Γ", "conduction_bottom_at": "Γ", "valence_spin_splitting_meV": 0, "valence_spin_splitting_coefficient_α_eV_Å": 0, "conduction_spin_splitting_meV": 0, "conduction_spin_splitting_coefficient_α_eV_Å": 0}, "structure": {"cell": {"a": 8.297, "b": 5.222, "c": 7.535, "beta": 93.66}, "sites": [["Ba", "2a", 0, 0, 0], ["Mg", "2c", 0, 0, 0.5], ["Be", "4i", 0.3655, 0, 0.7133], ["F", "4i", 0.225, 0, 0.577], ["F", "4i", 0.3159, 0, 0.9112], ["F", "8j", 0.0294, 0.2561, 0.3073]], "relaxed_in": "r²SCAN", "starting_structure": "a calculated one from the Alexandria database"}, "ground_state": {"method": "r²SCAN", "program": "dft", "energy_above_hull_meV_per_atom": 25, "magnetic_order": "none"}, "notes_on_the_results": {"notes": ["Without the coupling, neither edge is a threefold level that lies clear of the other bands, so no split-off energy is given.", "The remaining notes are on the crystal's structure and ground state.", "Started from a learned potential's guess instead, DFT relaxes the crystal into another form, with space group P-3m1 and 13.71 Å³ per atom, which is 10 meV per atom lower, and which the energy above the hull doesn't count."]}, "run_times": {"this_property": ["r²SCAN+SOC single point with band energies (12 atoms, 63 k-points, with a search for the band edges over many further k-points): 9 s on 16 vCPUs (AMD EPYC)."]}}